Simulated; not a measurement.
{"formula": "VF3·2H2O", "space_group": "P2_1/c", "property": "refractive index and optical absorption", "method": {"name": "r²SCAN+U+rVV10 by independent particles, moved to HSE06's gap, without excitons, local fields, phonons or spin–orbit coupling", "program": "dft", "known_error": "We have no test on magnets, and in our tests on 54 other crystals with direct gaps over 1.2 eV, it missed the refractive index measured below the gap by 3% on average."}, "notes": ["The onsets share the error of HSE06's gap. In our tests on seven magnetic oxides of Ti or V, HSE06's gap was 0.9 to 2.2 eV wider than the measured one.", "The remaining notes are on the crystal's structure and ground state.", "In our tests on five chlorides and bromides, the gap in r²SCAN with a U was up to 1.5 eV too narrow. We have tested no fluoride, whose gap may be several eV too narrow.", "r²SCAN+U+rVV10 can choose the wrong magnetic order, or give one to a crystal that really has none."], "caution": "Some of these results are doubtful; see the notes after them.", "structure": {"cell": {"a": 5.398, "b": 9.81, "c": 7.161, "beta": 107.98}, "sites": [["V", "2a", 0, 0, 0], ["V", "2d", 0.5, 0, 0.5], ["O", "4e", 0.1265, 0.1634, 0.875], ["O", "4e", 0.2464, 0.6293, 0.0699], ["H", "4e", 0.2238, 0.148, 0.7812], ["H", "4e", 0.2265, 0.2318, 0.9684], ["H", "4e", 0.2464, 0.7241, 0.0246], ["H", "4e", 0.2485, 0.6326, 0.2075], ["F", "4e", 0.244, 0.6183, 0.4401], ["F", "4e", 0.2445, 0.0478, 0.2512], ["F", "4e", 0.3854, 0.1483, 0.6231]], "relaxed_in": "r²SCAN+U+rVV10 (U = 1 eV on V)", "starting_structure": "a measured one from the Crystallography Open Database"}, "values": {"refractive_index_at_long_wavelengths": 1.51, "electronic_permittivity": 2.28, "refractive_index_at_589_nm": 1.52, "refractive_index_at_589_nm_by_polarisation": {"at 30° from a": 1.49, "along b": 1.53, "at 12° from c": 1.54}, "birefringence_at_long_wavelengths": 0.048, "birefringence_at_589_nm": 0.048, "abbe_number": 65, "onset_of_direct_absorption_at_1_per_μm_eV": 5.23, "onset_above_band_gap_eV": 1.65, "onset_of_direct_absorption_at_10_per_μm_eV": 6.44, "direct_absorption_at_589_nm_per_μm": 0, "efficiency_of_an_ideal_solar_cell_0.5_μm_thick_by_direct_absorption_percent": 0.1}, "ground_state": {"method": "r²SCAN+U+rVV10", "program": "dft", "energy_above_hull_meV_per_atom": 0, "magnetic_order": "antiferromagnetic"}, "notes_on_the_results": {"notes": ["Every transition is moved up by 1.82 eV, which makes the least direct gap 3.60 eV, as in HSE06. That is also its band gap, to within 0.02 eV.", "The transition across r²SCAN+U+rVV10's least direct gap, at Γ, is forbidden or nearly so: its Kane energy 2|p|²/m is under 0.01 eV. No transition at that point up to 3.0 eV higher has a mean Kane energy of 1 eV.", "Direct absorption that is under 1 per μm, but can still matter in a thick piece, begins at the least direct gap of 3.60 eV.", "Some polarisation reaches 1 per μm at 3.95 eV, but from 3.98 to 5.04 eV none does, and only at 6.27 eV do they all. The first polarisation lies along b and the last along b, 0° apart. In between, the strongest absorption falls back to 0.00 per μm, at 4.22 eV.", "Up to 11 eV, the mean ε₂, smoothed, has peaks of 0.39 at 6.5 eV, 0.99 at 7.4 eV, 1.6 at 9.1 eV and 1.8 at 10.0 eV.", "The shift exceeds the gap that it corrects, so the strength of the absorption near the edge is uncertain. Where that absorption is strong, the index is uncertain too, even at long wavelengths. In a magnet one shift for all transitions is crude, and those within an ion's own shell, which colour many such crystals, are missing. Local fields would lower the index and the absorption most for light polarised perpendicular to its chains.", "A weaker band lies below the main absorption, and the onset at 1 per μm may be either's.", "The remaining notes are on the crystal's structure and ground state.", "Its volume ends 5% smaller than in the measured structure from which it began. The calculation leaves out thermal and zero-point expansion."]}, "run_times": {"this_property": ["HSE06 single point with band energies (40 atoms, 24 k-points, bands at 6 k-points, spin-polarised): 2.4 min on 16 vCPUs (AMD EPYC).", "r²SCAN+U+rVV10 single point with independent-particle optics, 2 runs (40 atoms, 108 k-points, spin-polarised): 3.7 min (1 k-point for the optics, 71 empty bands) and 36 min (112 empty bands) on 16 vCPUs (AMD EPYC).", "Together these used 11 vCPU-hours."]}}